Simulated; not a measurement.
{"material": "amorphous SiO₂/largely crystalline HfO₂ with an oxide layer of 75% V and 25% Sn", "family": "dipole layers between amorphous silica and largely crystalline hafnia", "design": {"dopant": "Sn", "codopant": "V", "share": 75}, "added_cations_1e14_per_cm2": {"Sn": 1.81, "V": 5.44}, "method": "Learned potentials made this structure. NEP89 quenched the two films, and PET-MAD relaxed them, and then, with every mass set to 25 u, melted the middle of the stack at 5000 K, held it at 3200 K for 4.5 ps, cooled it to 1400 K in 9 ps and then to 100 K, and relaxed it. r²SCAN at 500 eV (PAW, Γ point, dipole correction) then relaxed it for up to 12 steps, towards 0.12 eV/Å. Atoms tagged 0 stayed where the potentials put them, and those tagged 2 moved as one body. The undoped stacks' and crystalline oxides' values were calculated beforehand in the DFT code, with the same PAW files. A threshold shift is the vacuum step of a blank, which is the same stack with a layer of HfO₂, less this stack's.", "check_against_measurements": "This method missed its check: for six elements, differences between mean shifts were 0.32 V off, where 0.25 was allowed and predicting no change gives 0.44. That supports a large change's direction, and not its size. The other quantities are unchecked. No measured shift was compared for Sn. No measured shift was compared for V.", "limits": "There is no silicon channel, gate metal or fixed charge, and the layer was put at the interface by hand. The potentials have no explicit long-range electrostatics. PET-MAD's energies favour large dipoles more than r²SCAN's do, so it probably exaggerates differences between layers. The slab's free faces can set its gap. The melt's height is fixed by an assumed volume for each oxide, which the added thickness mostly repeats.", "note": "This is one small glass. Its step scatters from glass to glass by 0.6 to 1.2 V, depending on the layer, so only the mean of many is a prediction. A state's shares are as the DFT code divides it among the atoms, and another division would give other shares.", "zero_of_the_shifts": "The blank only adds HfO₂ to HfO₂, which should shift nothing, yet its vacuum step lies 0.26 ± 0.05 V from that of the stack with no layer, for an unknown cause. So the zero of these shifts is unsure by about that much, and those from the blank were mostly more negative than the measured ones. This layer's mean shift is negative from the blank and positive from the stack with no layer, so the calculation doesn't show which way it moves a threshold.", "threshold_shift_of_all_cells_V": {"mean": -0.144, "standard_error": 0.078, "cells": 119, "mean_from_the_stack_with_no_layer": 0.134}, "r2SCAN": {"vacuum_step_hafnia_less_silica_eV": 0.027, "slab_gap_eV": 1.768, "highest_filled_state_shares": {"O": 0.93, "Si": 0.0, "Hf": 0.06, "V": 0.01, "Sn": 0.0}, "lowest_empty_state_shares": {"O": 0.3, "Si": 0.02, "Hf": 0.01, "V": 0.59, "Sn": 0.07}, "threshold_shift_V": -0.481, "largest_force_left_eV_per_angstrom": 0.504, "dopants": {"Sn": {"effective_coordination_number": 4.76, "oxygen_bond_angstrom": 2.006, "share_of_its_oxygens_on_Si": 0.6, "share_of_its_oxygens_on_Hf": 0.4}, "V": {"effective_coordination_number": 3.97, "oxygen_bond_angstrom": 1.723, "share_of_its_oxygens_on_Si": 0.2, "share_of_its_oxygens_on_Hf": 0.72}}, "Si_O_Si_bridges": 42, "oxygens_on_one_Si": 13, "O_O_bonds": 0}, "structure_from_the_learned_potentials": {"cell_angstrom": [10.5, 10.5, 30.0], "elements": "O O Si Si Si O O O Si O O Si O O Si O Si O Si Si O O O O O Si O Si O O O O Si O Si Si O O Si O O O O Si O O O O O O Si O O Si O O O O O O Si O Si O Si Si O O O Si Si O O O O O O O Hf O O Hf O Hf O Hf Hf O Hf O Hf Hf O O Hf O O O Hf O O O O O O Hf O O Hf O O Hf O O Hf O Hf O Hf O Hf Hf Hf O Hf O Hf O O O Hf O O O O O O O O O Hf O O Hf O O O O V O O O O Sn O O Sn V O V O V V O O O V O O O O", "tags": "111000111001100110111010000111100000001000100111101011110011111010111000221111211121221112211211222122211221112111112111122122111212121122111112111111111111111111111111111", "positions_angstrom": [[3.825, 1.016, 10.098], [1.474, 0.111, 10.452], [0.847, 6.901, 11.138], [5.177, 0.056, 6.894], [10.236, 8.836, 7.28], [8.065, 0.122, 8.593], [9.118, 3.95, 14.295], [1.791, 2.676, 10.174], [7.094, 0.251, 14.303], [1.141, 4.42, 7.673], [4.697, 5.555, 5.713], [10.067, 2.912, 15.118], [8.383, 0.63, 13.403], [2.021, 5.082, 5.309], [1.091, 3.98, 6.107], [1.038, 6.129, 12.556], [4.219, 0.583, 13.385], [6.965, 6.523, 6.857], [9.409, 0.002, 9.474], [4.845, 4.892, 9.54], [1.285, 6.295, 9.676], [5.476, 10.496, 8.457], [8.062, 6.715, 9.266], [4.266, 1.364, 6.495], [8.49, 2.088, 6.864], [3.159, 6.142, 5.839], [2.283, 10.496, 5.523], [5.182, 0.145, 10.001], [10.037, 1.509, 9.2], [9.966, 4.215, 10.096], [5.178, 6.39, 10.158], [9.384, 10.019, 6.484], [2.674, 8.983, 6.037], [4.204, 9.258, 6.614], [2.622, 1.268, 6.507], [8.585, 3.684, 6.52], [8.774, 4.814, 7.701], [2.877, 6.382, 7.426], [2.321, 1.234, 9.642], [6.706, 0.15, 6.288], [2.934, 7.616, 5.155], [1.292, 8.655, 6.868], [0.481, 10.223, 12.801], [8.154, 0.487, 7.015], [1.854, 2.555, 5.928], [9.127, 10.321, 11.045], [3.264, 4.716, 9.306], [4.377, 2.026, 12.654], [5.266, 3.734, 10.628], [9.471, 7.399, 7.087], [5.606, 2.492, 11.63], [7.084, 4.106, 5.93], [7.126, 7.814, 11.367], [9.612, 0.637, 12.375], [5.03, 9.136, 10.589], [3.099, 10.254, 12.539], [10.009, 3.853, 5.674], [5.543, 4.683, 8.077], [7.973, 0.437, 21.07], [9.794, 7.373, 11.087], [8.308, 6.807, 10.855], [1.904, 8.772, 14.628], [1.745, 9.775, 11.794], [2.164, 1.002, 8.067], [5.534, 7.681, 11.099], [2.068, 5.464, 8.49], [9.898, 2.156, 11.866], [6.149, 1.153, 10.839], [6.789, 2.903, 12.636], [8.352, 6.4, 7.719], [6.032, 5.204, 6.603], [10.206, 9.215, 8.86], [9.377, 3.327, 23.2], [1.871, 10.188, 22.582], [3.369, 0.182, 19.451], [5.194, 1.623, 18.272], [6.816, 6.86, 19.354], [6.023, 9.219, 20.225], [3.314, 8.588, 23.03], [1.61, 1.255, 16.648], [7.621, 4.485, 21.177], [4.442, 9.523, 16.406], [9.956, 8.671, 24.845], [5.902, 3.686, 21.953], [1.902, 1.593, 24.506], [3.083, 1.551, 22.844], [1.27, 6.936, 14.398], [4.943, 5.698, 22.005], [10.275, 1.007, 17.675], [4.131, 3.37, 22.996], [8.688, 1.408, 22.996], [2.197, 8.989, 19.412], [3.256, 3.148, 18.925], [6.812, 4.744, 23.741], [6.097, 0.024, 21.892], [6.077, 9.766, 17.428], [9.768, 7.021, 22.959], [7.214, 7.734, 24.772], [5.939, 6.608, 23.82], [4.204, 6.282, 19.118], [9.882, 10.163, 22.705], [1.506, 3.543, 22.707], [1.983, 8.639, 24.66], [6.794, 2.107, 22.752], [6.709, 1.278, 15.474], [0.628, 6.914, 24.42], [1.725, 6.803, 22.721], [2.506, 2.02, 20.96], [9.9, 10.202, 20.675], [5.493, 4.06, 19.873], [1.894, 5.018, 24.729], [7.448, 8.717, 18.82], [7.736, 2.954, 18.412], [0.313, 1.749, 14.195], [0.76, 6.572, 20.979], [5.036, 1.655, 21.06], [8.721, 5.231, 22.961], [10.203, 9.973, 15.991], [0.92, 3.284, 20.688], [9.246, 2.112, 16.279], [7.436, 4.747, 19.173], [3.025, 5.164, 23.021], [0.514, 3.376, 24.401], [0.547, 2.508, 18.702], [8.384, 8.531, 23.366], [9.898, 1.411, 24.688], [7.021, 1.4, 17.476], [10.084, 5.004, 21.182], [8.865, 8.595, 20.114], [7.381, 10.324, 23.364], [5.328, 7.277, 20.717], [9.918, 5.202, 24.741], [0.813, 8.645, 20.924], [5.398, 8.379, 22.583], [7.409, 6.967, 22.323], [9.764, 7.666, 14.489], [3.944, 6.754, 24.082], [4.309, 0.012, 23.268], [3.586, 0.468, 14.921], [9.168, 5.623, 18.266], [1.959, 3.286, 17.276], [8.571, 8.003, 17.061], [10.185, 1.79, 21.243], [0.69, 10.261, 24.294], [1.772, 8.237, 11.408], [0.948, 7.254, 18.934], [1.182, 4.793, 18.454], [7.559, 9.314, 14.941], [9.042, 8.69, 15.623], [8.459, 0.176, 18.231], [0.64, 10.248, 18.991], [3.506, 4.516, 16.958], [3.093, 8.854, 17.547], [7.587, 4.522, 13.288], [0.728, 6.438, 16.263], [8.086, 5.433, 11.674], [1.37, 0.183, 14.925], [4.034, 1.704, 19.607], [6.126, 5.566, 14.165], [0.022, 2.761, 10.339], [2.202, 5.165, 20.976], [4.807, 6.72, 14.142], [4.528, 4.783, 18.406], [5.706, 10.418, 13.485], [3.41, 8.166, 20.918], [4.796, 7.414, 12.545], [0.262, 6.059, 17.862], [3.257, 6.148, 14.391], [0.76, 3.792, 15.762], [6.001, 4.98, 17.621], [4.992, 7.971, 15.292]]}, "structure_after_r2SCAN": {"cell_angstrom": [10.5, 10.5, 30.0], "elements": "O O Si Si Si O O O Si O O Si O O Si O Si O Si Si O O O O O Si O Si O O O O Si O Si Si O O Si O O O O Si O O O O O O Si O O Si O O O O O O Si O Si O Si Si O O O Si Si O O O O O O O Hf O O Hf O Hf O Hf Hf O Hf O Hf Hf O O Hf O O O Hf O O O O O O Hf O O Hf O O Hf O O Hf O Hf O Hf O Hf Hf Hf O Hf O Hf O O O Hf O O O O O O O O O Hf O O Hf O O O O V O O O O Sn O O Sn V O V O V V O O O V O O O O", "tags": "111000111001100110111010000111100000001000100111101011110011111010111000221111211121221112211211222122211221112111112111122122111212121122111112111111111111111111111111111", "positions_angstrom": [[3.826, 0.931, 10.1], [1.48, -0.005, 10.364], [0.831, 6.764, 11.084], [5.177, 0.056, 6.894], [10.236, 8.836, 7.28], [8.065, 0.122, 8.593], [8.843, 3.574, 14.43], [1.808, 2.592, 10.233], [7.023, -0.207, 14.116], [1.141, 4.42, 7.673], [4.697, 5.555, 5.713], [9.762, 2.437, 15.118], [8.234, 0.494, 13.318], [2.021, 5.082, 5.309], [1.091, 3.98, 6.107], [1.13, 5.857, 12.392], [4.222, 0.34, 13.265], [6.965, 6.523, 6.857], [9.405, -0.004, 9.52], [4.837, 4.837, 9.542], [1.195, 6.275, 9.577], [5.476, 10.496, 8.457], [8.088, 6.689, 9.276], [4.266, 1.364, 6.495], [8.49, 2.088, 6.864], [3.159, 6.142, 5.839], [2.283, 10.496, 5.523], [5.193, 0.078, 9.999], [10.034, 1.505, 9.219], [10.018, 4.188, 10.092], [5.222, 6.314, 10.147], [9.384, 10.019, 6.484], [2.674, 8.983, 6.037], [4.204, 9.258, 6.614], [2.622, 1.268, 6.507], [8.585, 3.684, 6.52], [8.774, 4.814, 7.701], [2.877, 6.382, 7.426], [2.328, 1.172, 9.648], [6.706, 0.15, 6.288], [2.934, 7.616, 5.155], [1.292, 8.655, 6.868], [0.545, 10.043, 12.727], [8.154, 0.487, 7.015], [1.854, 2.555, 5.928], [9.214, 10.347, 11.103], [3.245, 4.723, 9.324], [4.361, 1.83, 12.617], [5.204, 3.631, 10.59], [9.471, 7.399, 7.087], [5.555, 2.398, 11.609], [7.084, 4.106, 5.93], [7.136, 7.72, 11.397], [9.661, 0.644, 12.543], [5.068, 9.042, 10.506], [3.111, 10.046, 12.388], [10.009, 3.853, 5.674], [5.543, 4.683, 8.077], [7.991, -0.157, 20.882], [9.792, 7.263, 11.15], [8.307, 6.714, 10.876], [1.901, 8.374, 14.424], [1.753, 9.606, 11.664], [2.164, 1.002, 8.067], [5.551, 7.61, 11.084], [2.068, 5.464, 8.49], [9.898, 2.151, 11.89], [6.164, 1.095, 10.809], [6.674, 2.88, 12.642], [8.352, 6.4, 7.719], [6.032, 5.204, 6.603], [10.206, 9.215, 8.86], [9.38, 2.757, 22.995], [1.875, 9.618, 22.376], [3.432, -0.456, 19.526], [5.027, 0.74, 17.848], [6.845, 6.248, 19.171], [6.084, 8.603, 20.039], [3.317, 8.018, 22.825], [1.606, 0.782, 16.423], [7.63, 3.908, 20.981], [4.6, 9.539, 16.51], [9.959, 8.101, 24.64], [5.917, 3.132, 21.754], [1.905, 1.023, 24.301], [3.086, 0.981, 22.638], [1.392, 6.532, 14.277], [4.942, 5.132, 21.822], [10.349, 0.424, 17.532], [4.134, 2.8, 22.791], [8.692, 0.838, 22.79], [2.263, 8.378, 19.21], [3.371, 2.539, 18.578], [6.816, 4.174, 23.536], [6.124, -0.554, 21.68], [6.344, 9.14, 17.323], [9.771, 6.451, 22.754], [7.218, 7.164, 24.566], [5.942, 6.038, 23.615], [4.211, 5.799, 18.867], [9.886, 9.593, 22.5], [1.51, 2.973, 22.502], [1.986, 8.069, 24.455], [6.788, 1.526, 22.537], [6.469, 0.563, 15.431], [0.632, 6.344, 24.215], [1.729, 6.233, 22.516], [2.611, 1.565, 20.696], [9.937, 9.622, 20.47], [5.446, 3.596, 19.683], [1.898, 4.448, 24.524], [7.539, 8.064, 18.673], [7.556, 2.319, 18.39], [-0.044, 1.29, 14.086], [0.747, 6.028, 20.782], [5.167, 1.13, 20.729], [8.725, 4.661, 22.756], [10.221, 9.493, 15.778], [0.876, 2.77, 20.503], [9.008, 1.515, 16.248], [7.416, 4.182, 18.991], [3.029, 4.594, 22.816], [0.517, 2.806, 24.196], [0.597, 1.955, 18.524], [8.388, 7.961, 23.161], [9.901, 0.841, 24.483], [7.115, 0.74, 17.38], [10.085, 4.431, 20.973], [8.919, 7.958, 20.024], [7.385, 9.754, 23.159], [5.345, 6.694, 20.527], [9.922, 4.632, 24.536], [0.867, 8.086, 20.721], [5.402, 7.809, 22.378], [7.404, 6.394, 22.119], [9.826, 7.16, 14.326], [3.947, 6.184, 23.876], [4.313, -0.558, 23.063], [3.556, 0.209, 14.766], [9.151, 5.013, 18.029], [1.953, 2.808, 17.084], [8.656, 7.486, 16.838], [10.226, 1.215, 21.045], [0.693, 9.691, 24.089], [1.778, 8.073, 11.304], [0.929, 6.708, 18.703], [1.178, 4.26, 18.305], [7.649, 8.842, 14.573], [9.064, 8.205, 15.393], [8.613, -0.395, 18.216], [0.752, 9.702, 18.804], [3.446, 4.089, 16.746], [3.218, 8.582, 17.39], [7.563, 4.434, 13.299], [0.788, 5.856, 16.066], [8.086, 5.314, 11.666], [1.397, -0.247, 14.734], [3.994, 1.11, 19.455], [6.275, 5.65, 14.176], [0.038, 2.728, 10.373], [2.186, 4.606, 20.754], [4.862, 6.696, 14.105], [4.525, 4.282, 18.171], [5.675, 10.106, 13.21], [3.422, 7.55, 20.729], [4.763, 7.333, 12.488], [0.249, 5.498, 17.651], [3.39, 5.929, 14.368], [0.54, 3.196, 15.726], [6.001, 4.417, 17.384], [4.97, 7.999, 15.143]]}, "run_times": ["melt and quench of 2 cells with the learned potential PET-MAD, 64 runs (171 atoms): 2,137 to 6,844 s each on 4 vCPUs (AMD EPYC, Intel Xeon).", "r²SCAN relaxation, 128 runs (171 atoms): 112 to 1,856 s each on 16 vCPUs (AMD EPYC, Intel Xeon).", "HSE06 single point, 4 runs (171 atoms): 634 to 1,281 s each on 16 vCPUs (AMD EPYC, Intel Xeon)."]}